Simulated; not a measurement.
{"formula": "Au5In3", "space_group": "Cmcm", "property": "optical response and colour of a metal", "method": {"name": "r²SCAN", "program": "dft", "known_error": "In our tests on 21 metals, its reflectance near 633 nm missed the measured one by 4 percentage points in the median, but by 19 to 28 in copper, TiN and AuAl₂, and in an earlier test by 38 in VN."}, "notes": ["The spectrum is that of independent particles, without local fields or spin–orbit coupling. The free electrons' damping isn't calculated, but taken as 0.1 eV. The transitions between bands are smeared by 0.1 eV, and their lifetimes, which would smooth peaks and dips, are left out.", "A reflectance is a flat surface's at normal incidence, and the colour is that of its mirror reflection in daylight. They and ε are means over polarisations. The film is free-standing and has that mean ε, and the sunlight is AM1.5G. The sphere is far smaller than the wavelength, and a value for a range is a mean over photon energy.", "r²SCAN puts the filled d bands of Au too high, so any transitions from them begin too low, in a true metal by some tenths of an eV.", "The lowest plasmon is taken as the first energy at which ε₁ rises through zero with an ε₂ under 2, or under 5 if that zero is sharp. The strongest peak of energy loss can lie far higher. Over 8 eV ε₁ often grazes zero, so the plasmon can be many eV wide, and another zero could have counted. Its energy hasn't been tested against measurement."], "values": {"unscreened_plasma_energy_of_free_electrons_eV": 5.5, "least_unscreened_plasma_energy_over_polarisations_eV": 5.31, "polarisation_of_plasmon_and_onset": "none, as they are those of the mean ε", "lowest_plasmon_eV": 10.16, "interband_onset_eV": null, "reflectance_percent": {"450 nm": 78, "550 nm": 80, "633 nm": 80, "650 nm": 81}, "permittivity_at_633_nm": {"ε1": -26, "ε2": 20}, "interband_ε2": {"0.5 eV": 148, "0.75 eV": 88, "1 eV": 67, "1.25 eV": 51, "1.5 eV": 36, "2 eV": 18, "3 eV": 6.0, "5 eV": 4.2}, "plasmonic_quality_−ε1/ε2_at_633_nm": 1.3, "colour_CIELAB": {"L*": 91, "a*": 0, "b*": 1, "C*": 1}, "sunlight_absorbed_by_an_opaque_piece_percent": 20, "daylight_through_a_10_nm_film_percent": 20, "width_of_hyperbolic_range_eV": 0.0, "absorption_of_a_small_sphere_in_water_um2_per_um3": {"400 to 700 nm": 11, "700 to 1350 nm": 2.1}, "mean_interband_ε2_from_800_to_2500_nm": 72}, "structure": {"cell": {"a": 8.154, "b": 7.56, "c": 10.591}, "sites": [["Au", "4c", 0, 0.0867, 0.25], ["Au", "8f", 0, 0.3097, 0.0222], ["Au", "8g", 0.1923, 0.4045, 0.25], ["In", "4c", 0, 0.7173, 0.25], ["In", "8e", 0.1957, 0, 0]], "relaxed_in": "r²SCAN", "starting_structure": "a calculated one from the Alexandria database"}, "ground_state": {"method": "r²SCAN", "program": "dft", "energy_above_hull_meV_per_atom": 32, "magnetic_order": "none"}, "notes_on_the_results": {"notes": ["The free electrons' plasma energy is 5.50 eV (5.4 along a, 5.3 along b and 5.8 along c). With the transitions between bands, the lowest plasmon lies at 10.16 eV, where the mean ε₁ rises through zero and ε₂, with the free electrons' part, is 1.7.", "The mean ε₂ of the transitions between bands is already over 1 at 0.3 eV, the lowest energy that is looked at, so no onset is given. A clear window, in which it stays under 1 just above the plasmon, is looked for only where the plasmon lies under 5 eV.", "At 633 nm, depending on the polarisation, it reflects 80% along a, 78% along b and 83% along c, a contrast of 5 points.", "The absorption of a small sphere of it in water has no strong, clear peak between 0.5 and 5 eV, but rises to 109 μm² per μm³ by 5 eV. The sphere's plasmon needs ε₁ near −3.5 and a small ε₂."]}, "run_times": {"this_property": ["r²SCAN single point with independent-particle optics (16 atoms, 192 k-points, 48-point k-mesh for the optics, 230 bands, k·p interpolation between the k-points): 36 s on 16 vCPUs (AMD EPYC)."]}}